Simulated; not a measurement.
{"formula": "CoGaO3", "space_group": "R-3", "property": "effective masses", "method": {"name": "r²SCAN+U without spin–orbit coupling or phonons, as the bare bands' conductivity masses, averaged over each edge's carriers at 300 K", "program": "The DFT code and BoltzTraP2 26.3.1", "known_error": "We have no test on the edges of a gap that may lie between d levels, whose masses depend strongly on the functional and the U."}, "notes": ["A carrier's mass is the harmonic mean over directions.", "The distance to the next band is the least at one k-point, among the states within 0.1 eV of the edge.", "Coordinates of k are in the reciprocal axes of the conventional cell.", "The remaining notes are on the crystal's structure and ground state.", "In a compound of low-spin Fe, Co or Ni without moments, the gap in r²SCAN+U can be too wide as well as too narrow."], "values": {"electron_mass_mₑ": 2.0, "electron_masses_by_direction_mₑ": {"in the ab plane": 2.5, "along c": 1.5}, "electron_density_of_states_mass_mₑ": 6.7, "effective_density_of_conduction_states_at_300_K_per_cm3": 4.3e+20, "conduction_bottom_at": "near k = (0.15, 0.33, 1.03)", "distance_to_the_next_conduction_band_eV": 0.27, "hole_mass_mₑ": 2.8, "hole_masses_by_direction_mₑ": {"in the ab plane": 2.6, "along c": 3.2}, "hole_density_of_states_mass_mₑ": 8.3, "effective_density_of_valence_states_at_300_K_per_cm3": 6e+20, "valence_top_at": "near k = (0.33, 0.06, 1.09)", "distance_to_the_next_valence_band_eV": 0.08}, "structure": {"cell": {"a": 4.884, "c": 13.201}, "sites": [["Co", "6c", 0, 0, 0.1569], ["Ga", "6c", 0, 0, 0.3605], ["O", "18f", 0.0096, 0.3073, 0.7518]], "relaxed_in": "r²SCAN+U (U = 2.3 eV on Co)", "starting_structure": "a calculated one from the Alexandria database"}, "ground_state": {"method": "r²SCAN+U", "program": "dft", "energy_above_hull_meV_per_atom": 48, "magnetic_order": "none"}, "run_times": {"this_property": ["r²SCAN+U single point with band energies, 2 runs (10 atoms, 432 k-points): 10 s (bands at 2 k-points) and 18 s (bands at 125 k-points) on 4 vCPUs (AMD EPYC).", "r²SCAN+U single point with band energies, 4 runs (10 atoms, 432 k-points): from 7 s (bands at 161 k-points) to 11 s (bands at 320 k-points) on 16 vCPUs (AMD EPYC), summing to 38 s.", "BoltzTraP2, band interpolation and Boltzmann transport (10 atoms, 7 bands, 526 irreducible k-points): 15 s on 4 vCPUs (AMD EPYC).", "Together these used 13 vCPU-minutes."]}}